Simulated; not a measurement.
{"formula": "KH2PO4", "space_group": "P2_1/c", "property": "elastic stiffness", "method": {"name": "r²SCAN, from the stresses under strains of about 1% with the atoms relaxed, at 0 K", "program": "dft", "known_error": "In our tests of r²SCAN on semiconductors and insulators without moments, the bulk modulus was typically 6% from the measured one (167 crystals), and the shear modulus 4%, mostly too high (57)."}, "notes": ["The constants are the independent ones, in Voigt's notation, with x along a and y in the plane of a and b.", "The first three moduli are a polycrystal's, as Hill's means of Reuss's and Voigt's bounds, and they give the sound speeds and the Debye temperature. The hydrostatic bulk modulus is a single crystal's, in the limit of zero pressure. The minimum conductivity is Cahill's estimate of what vibrations alone would carry in the same solid fully disordered, at high temperature, and isn't the crystal's.", "An elastically stable crystal can still have unstable vibrations.", "The remaining notes are on the crystal's structure and ground state.", "The gap in r²SCAN is typically 20 to 30% too narrow, by our tests."], "structure": {"cell": {"a": 6.169, "b": 4.479, "c": 13.956, "beta": 92.02}, "sites": [["K", "4e", 0.2339, -0.0076, 0.3709], ["H", "2a", 0, 0, 0], ["H", "2b", 0.5, 0, 0], ["H", "4e", 0.2637, 0.4828, 0.188], ["P", "4e", 0.2603, 0.0224, 0.1256], ["O", "4e", 0.103, 0.1683, 0.0506], ["O", "4e", 0.154, 0.7179, 0.6839], ["O", "4e", 0.3434, 0.2181, 0.6938], ["O", "4e", 0.4611, 0.6032, 0.5764]], "relaxed_in": "r²SCAN", "starting_structure": "a calculated one from the Materials Project"}, "values": {"bulk_modulus_GPa": 26.3, "shear_modulus_GPa": 13.6, "young_modulus_GPa": 34.9, "poisson_ratio": 0.28, "elastically_stable": true, "elastic_constants_GPa": {"C11": 44.8, "C12": 20.2, "C13": 24.8, "C22": 69.7, "C23": 1.9, "C33": 38.0, "C44": 11.4, "C55": 13.4, "C66": 16.1, "C15": -2.9, "C25": 0.2, "C35": -0.9, "C46": 2.4}, "density_g_per_cm3": 2.35, "hydrostatic_bulk_modulus_GPa": 25.2, "bulk_modulus_bounds_GPa": [25.2, 27.4], "shear_modulus_bounds_GPa": [12.1, 15.2], "universal_anisotropy_index": 1.4, "bulk_over_shear_modulus": 1.93, "young_moduli_along_x_y_z_GPa": [23.0, 56.8, 22.8], "linear_compressibilities_along_x_y_z_per_TPa": [4.0, 12.5, 23.1], "longitudinal_sound_speed_km_per_s": 4.35, "transverse_sound_speed_km_per_s": 2.41, "mean_sound_speed_km_per_s": 2.69, "debye_temperature_K": 349, "minimum_lattice_thermal_conductivity_W_per_m_K": 0.97}, "measured": ["Measured on KH2PO4 (I-42d): Debye temperature 237 K (from elastic constants).", "Measured on KH2PO4 (I-42d): Poisson's ratio 0.23 (single crystal).", "Measured on KH2PO4 (tetragonal, I-42d): bulk modulus 26.7 GPa (single crystal, 293 K, Reuss value from single-crystal elastic constants).", "Measured on KH2PO4 (tetragonal, I-42d): density 2.3 g/cm³.", "Measured on KH2PO4 (I-42d): density 2.31 g/cm³ (single crystal).", "Measured on KH2PO4 (I-42d): density 2.34 g/cm³ (single crystal, 293 K).", "Measured on KH2PO4 (I-42d): longitudinal speed of sound 5.5 km/s."], "ground_state": {"method": "r²SCAN", "program": "dft", "energy_above_hull_meV_per_atom": 12, "magnetic_order": "none"}, "notes_on_the_results": {"notes": ["The remaining notes are on the crystal's structure and ground state.", "The crystal lies 12 meV per atom above another structure of this formula, a measured one (COD 1008175) in space group Fdd2."]}, "run_times": {"this_property": ["r²SCAN relaxation in a fixed cell for the elastic constants, 9 runs (32 atoms, 60 k-points): from 23 s (4 steps) to 46 s (8 steps) on 16 vCPUs (Intel Xeon), summing to 4.9 min."]}}